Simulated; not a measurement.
{"formula": "Ni8RuRh2", "space_group": "C2/m", "property": "relaxed structure and formation energy", "method": {"name": "r²SCAN", "program": "dft", "known_error": "On magnetic metals in our tests, it missed measured formation enthalpies by 0.08 eV per atom and volumes by 2% on average. Its competing phases and elements may have used any of our builds. Put on one zero, their energies agreed within 0.13 meV per atom in nine of ten, but about one magnetic run in fifty ended in another state."}, "notes": ["A learned potential took the relaxation's first steps, and DFT finished it. No distortion of lower symmetry was looked for, except any that an order of spins or orbitals brings, so the crystal may be unstable against one.", "The hull is built from a list of measured and predicted phases of these elements, in the same method. Most of those were relaxed by a learned potential and then loosely by DFT, which in a few left the potential's cell as it was.", "In our tests the cohesive energies of 22 transition metals missed by 0.4 eV per atom on average, and a compound carries its elements' errors in proportion.", "The states at the Fermi level are averaged over about 0.1 eV.", "A label such as Ni1 counts that element's sites, in the structure's order.", "The formation energy is relative to ferromagnetic fcc Ni, hcp Ru and fcc Rh.", "Our list of phases has no other structure of this formula, so none was compared.", "r²SCAN can give a metal moments that are too large, or that the real one lacks, and can choose the wrong order."], "structure": {"cell": {"a": 8.02, "b": 3.59, "c": 9.177, "beta": 105.04}, "sites": [["Ni", "4i", 0.0905, 0, 0.6311], ["Ni", "4i", 0.272, 0, 0.9099], ["Ni", "4i", 0.3697, 0, 0.5468], ["Ni", "4i", 0.4523, 0, 0.1831], ["Ru", "2a", 0, 0, 0], ["Rh", "4i", 0.1836, 0, 0.2782]], "relaxed_in": "r²SCAN", "before_relaxation": {"source": "a calculated one from the Alexandria database", "space_group": "C2/m", "cell": {"a": 8.094, "b": 3.605, "c": 9.28, "beta": 105}, "sites": [["Ni", "4i", 0.0902, 0, 0.6322], ["Ni", "4i", 0.2723, 0, 0.9106], ["Ni", "4i", 0.3678, 0, 0.5465], ["Ni", "4i", 0.4526, 0, 0.1808], ["Ru", "2a", 0, 0, 0], ["Rh", "4i", 0.1831, 0, 0.2771]]}}, "values": {"formation_energy_eV_per_atom": 0.038, "energy_above_hull_meV_per_atom": 41, "cohesive_energy_eV_per_atom": 4.91, "band_gap_eV": 0.0, "states_at_fermi_level_per_eV_per_atom": 1.0, "unenhanced_sommerfeld_coefficient_mJ_per_K2_per_mol_of_atoms": 2.36, "density_g_per_cm3": 10.1, "volume_Å3_per_atom": 11.6, "magnetic_order": "ferromagnetic", "kind_of_order_is_decided_in_this_method": true, "net_moment_μB_per_formula_unit": 9.44, "dimensions_of_bonding": 3, "is_polar": false, "nearest_neighbours_Å": {"Ni–Ni": 2.46, "Ni–Rh": 2.52, "Ni–Ru": 2.53}, "neighbours": {"Ni1": "9 Ni at 2.47 to 2.59 Å and 3 Rh (2 at 2.53 and 1 at 2.54 Å) [cuboctahedron]", "Ni2": "3 Ru (1 at 2.53 and 2 at 2.54 Å), 7 Ni at 2.53 to 2.59 Å and 2 Rh at 2.58 Å [cuboctahedron]", "Ni3": "9 Ni at 2.46 to 2.61 Å and 3 Rh (2 at 2.52 and 1 at 2.53 Å) [cuboctahedron]", "Ni4": "7 Ni at 2.52 to 2.57 Å, 3 Rh (1 at 2.53 and 2 at 2.57 Å) and 2 Ru at 2.55 Å [cuboctahedron]", "Ru": "10 Ni (2 at 2.53, 4 at 2.54 and 4 at 2.55 Å) and 2 Rh at 2.60 Å [cuboctahedron]", "Rh": "11 Ni at 2.52 to 2.58 Å and 1 Ru at 2.60 Å [cuboctahedron]"}, "shortest_distances_of_other_pairs_Å": {"Ru–Ru": 3.59, "Rh–Rh": 3.59}, "lowest_mixture_of_other_formulas": [{"formula": "Ni4Rh", "space_group": "I4/m", "share_of_atoms": 0.682, "formation_energy_eV_per_atom": -0.002, "structure_is_from": "Alexandria"}, {"formula": "Ni", "share_of_atoms": 0.182}, {"formula": "Ru2Rh", "space_group": "Cmcm", "share_of_atoms": 0.136, "formation_energy_eV_per_atom": -0.008, "structure_is_from": "Alexandria"}], "energy_above_that_mixture_meV_per_atom": 41}, "notes_on_the_results": {"notes": ["The calculation leaves out spin–orbit coupling, which is strong on Ru and Rh, and can change or remove the moments, and with them the order and any gap."]}, "run_times": {"relaxation_and_ground_state": ["The learned potential PET-OMat, first guess at the structure, which DFT may not use (11 atoms): 8 s on 4 vCPUs (AMD EPYC).", "r²SCAN single point, 2 runs (11 atoms): 13 s (384 k-points, light settings) and 17 s (80 k-points, spin-polarised) on 4 vCPUs (AMD EPYC).", "r²SCAN single point, 48 runs (spin-polarised): from 9 s (11 atoms, 384 k-points, light settings) to 1.8 min (44 atoms, 96 k-points, light settings) on 16 vCPUs, summing to 22 min.", "r²SCAN relaxation, 3 runs (spin-polarised, 5 steps): from 27 s (11 atoms, 384 k-points) to 36 s (22 atoms, 150 k-points) on 16 vCPUs (AMD EPYC), summing to 96 s.", "r²SCAN relaxation (22 atoms, 160 k-points, spin-polarised, 8 steps): 56 min on 16 vCPUs (Intel Xeon).", "r²SCAN single point with band energies, 2 runs (11 atoms, 768 k-points, spin-polarised): 46 s (bands at 267 k-points) and 48 s (bands at 266 k-points) on 16 vCPUs (AMD EPYC).", "Together these used 22 vCPU-hours."]}}